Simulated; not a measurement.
{"formula": "C8H14B2F8N2", "space_group": "P2_1/c", "property": "refractive index and optical absorption", "method": {"name": "r²SCAN+rVV10 by independent particles, moved to HSE06's gap, without excitons, local fields, phonons or spin–orbit coupling", "program": "dft", "known_error": "In our tests on three crystals of molecules or rare-gas atoms the refractive index was 6 to 9% too high, partly because their relaxed cells are denser than the measured ones."}, "notes": ["Local fields, which are strong in a molecule or a molecular ion, would lower the index most along its bonds, and can halve the birefringence.", "The onsets rest on HSE06's gap, which is too narrow in such crystals, and leave out excitons, which lower a real edge and so take back much of that error, or reverse it. In our two tests, that gap lay 0.3 and 0.4 eV above the measured edge of absorption.", "Coordinates of k are in the reciprocal axes of the conventional cell.", "The remaining notes are on the crystal's structure and ground state.", "In a crystal of molecules, the gap in r²SCAN+rVV10 was typically 35 to 45% narrower than by G₀W₀ in our tests."], "values": {"refractive_index_at_long_wavelengths": 1.54, "electronic_permittivity": 2.36, "refractive_index_at_589_nm": 1.56, "refractive_index_at_589_nm_by_polarisation": {"along b": 1.51, "at 48° from c": 1.54, "at 17° from a": 1.63}, "birefringence_at_long_wavelengths": 0.103, "birefringence_at_589_nm": 0.119, "abbe_number": 28, "onset_of_direct_absorption_at_1_per_μm_eV": 4.59, "onset_above_band_gap_eV": 0.0, "onset_of_direct_absorption_at_10_per_μm_eV": 4.62, "direct_absorption_at_589_nm_per_μm": 0, "efficiency_of_an_ideal_solar_cell_0.5_μm_thick_by_direct_absorption_percent": 0.0}, "structure": {"cell": {"a": 9.204, "b": 5.946, "c": 13.474, "beta": 121.24}, "sites": [["C", "4e", 0.0572, 0.1326, 0.0948], ["C", "4e", 0.0966, 0.5233, 0.4523], ["C", "4e", 0.3044, 0.0996, 0.5078], ["C", "4e", 0.3161, 0.2253, 0.0937], ["H", "4e", 0.1052, 0.2383, 0.1706], ["H", "4e", 0.1751, 0.5368, 0.4146], ["H", "4e", 0.1989, -0.0142, 0.4842], ["H", "4e", 0.2878, 0.1761, 0.429], ["H", "4e", 0.3442, 0.2006, 0.6755], ["H", "4e", 0.4108, 0.0967, 0.111], ["H", "4e", 0.4229, 0.0049, 0.5501], ["B", "4e", 0.2127, 0.6998, 0.2458], ["N", "4e", 0.151, 0.3934, 0.5461], ["F", "4e", 0.129, 0.6242, 0.1302], ["F", "4e", 0.0934, 0.7092, 0.7693], ["F", "4e", 0.2952, 0.5159, 0.3202], ["F", "4e", 0.3316, 0.636, 0.7619]], "relaxed_in": "r²SCAN+rVV10", "starting_structure": "a measured one from the Crystallography Open Database"}, "ground_state": {"method": "r²SCAN+rVV10", "program": "dft", "energy_above_hull_meV_per_atom": 162, "magnetic_order": "none"}, "notes_on_the_results": {"notes": ["Every transition is moved up by 0.89 eV, which makes the least direct gap 4.59 eV, as in HSE06. That is also its band gap.", "The transition across r²SCAN+rVV10's least direct gap, at the zone-boundary point k = (0.5, 0, 0), is weak: its Kane energy 2|p|²/m is 0.66 eV, as a mean over polarisations. The first transition at that point whose mean Kane energy is 1 eV or more lies 1.64 eV higher. But absorption is strong just above that gap, so the transition across the least direct gap doesn't describe the edge.", "Some polarisation reaches 1 per μm at 4.59 eV, and at 4.70 eV all of them do, a spread of 0.11 eV. The first polarisation lies along c and the last nearly perpendicular to the bc plane, 83° apart.", "Up to 12 eV, the mean ε₂, smoothed by 0.1 eV, has 6 peaks, of which the lowest in energy and the most prominent are 2.8 at 4.7 eV, 1.6 at 5.5 eV, 2.6 at 6.2 eV and 0.56 at 6.9 eV.", "The remaining notes are on the crystal's structure and ground state.", "Its volume ends 7% smaller than in the measured structure from which it began. The calculation leaves out thermal and zero-point expansion."]}, "run_times": {"this_property": ["HSE06 single point with band energies (68 atoms, 12 k-points, bands at 6 k-points): 40 s on 16 vCPUs (AMD EPYC).", "r²SCAN+rVV10 single point with independent-particle optics (68 atoms, 32 k-points, 16-point k-mesh for the optics, 276 bands, k·p interpolation between the k-points): 73 s on 16 vCPUs (Intel Xeon).", "r²SCAN+rVV10 single point with independent-particle optics (68 atoms, 32 k-points, 1 k-point for the optics, 100 empty bands): 38 s on 16 vCPUs (Intel Xeon).", "Together these used 40 vCPU-minutes."]}}